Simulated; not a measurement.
{"formula": "BaInP", "space_group": "P3m1", "property": "refractive index and optical absorption", "method": {"name": "r²SCAN+rVV10 by independent particles, moved to HSE06's gap, without excitons, local fields, phonons or spin–orbit coupling", "program": "dft", "known_error": "In our tests on 54 crystals with direct gaps over 1.2 eV, it missed the refractive index measured below the gap by 3% on average, while Abbe numbers were about a quarter too high, and absorption near the edge was often only half the measured."}, "caution": "The crystal's structure or ground state is in some doubt; see the notes after the results.", "values": {"refractive_index_at_long_wavelengths": 3.57, "electronic_permittivity": 12.7, "refractive_index_at_589_nm": 4.0, "refractive_index_at_589_nm_by_polarisation": {"across c": 4.19, "along c": 3.62}, "birefringence_at_long_wavelengths": 0.032, "birefringence_at_589_nm": 0.563, "abbe_number": null, "onset_of_direct_absorption_at_1_per_μm_eV": 0.85, "onset_above_band_gap_eV": 0.1, "onset_of_direct_absorption_at_10_per_μm_eV": 1.52, "direct_absorption_at_589_nm_per_μm": 37, "efficiency_of_an_ideal_solar_cell_0.5_μm_thick_by_direct_absorption_percent": 22.5}, "structure": {"cell": {"a": 4.318, "c": 5.737}, "sites": [["Ba", "1a", 0, 0, 0], ["In", "1b", "1/3", "2/3", 0.4572], ["P", "1c", "2/3", "1/3", 0.6642]], "relaxed_in": "r²SCAN+rVV10", "starting_structure": "a calculated one from the Alexandria database"}, "ground_state": {"method": "r²SCAN+rVV10", "program": "dft", "energy_above_hull_meV_per_atom": 126, "magnetic_order": "none"}, "notes_on_the_results": {"notes": ["Every transition is moved up by 0.03 eV, which makes the least direct gap 0.78 eV, as in HSE06. The band gap in HSE06 is 0.75 eV, and without phonons nothing is absorbed between the two.", "The transition across r²SCAN+rVV10's least direct gap, at A, is allowed: its Kane energy 2|p|²/m is 2.17 eV, as a mean over polarisations (0.00 across c and 6.5 along c).", "Some polarisation reaches 1 per μm at 0.79 eV, and at 1.03 eV all of them do, a spread of 0.24 eV. By axis, it is first reached at 1.03 eV across c and 0.79 eV along c.", "Up to 8 eV, the mean ε₂, smoothed by 0.1 eV, has peaks of 13 at 2.1 eV and 18 at 3.8 eV.", "Light of 589 nm lies above the direct gap, so the index there is the real part of a complex one, which we haven't tested and which can change fast with the wavelength. The mean index doesn't rise from 656 nm to 486, where it is 4.21 and 3.51, so it has no Abbe number.", "Sunlight (AM1.5G) offers 57.5 mA/cm² above the band gap of 0.75 eV, of which a film 500 nm thick on a mirror, with no reflection at its front, absorbs 51.9. With only the radiative loss of a perfect absorber with that gap, a film's efficiency would be 22.5%.", "The onsets share the error of HSE06's gap. In our tests on 27 semiconductors to which it gave under 1 eV, HSE06 missed the measured gap by 0.2 eV on average.", "The remaining notes are on the crystal's structure and ground state.", "The crystal lies 126 meV per atom above another structure of this formula, one from Alexandria in space group Pnma.", "At its size, the gap in r²SCAN+rVV10 is typically 20 to 40% too narrow, by our tests, and can be under half the real one."]}, "run_times": {"this_property": ["HSE06 single point with band energies (3 atoms, 240 k-points, bands at 2 k-points): 17 s on 16 vCPUs (Intel Xeon).", "r²SCAN+rVV10 single point with independent-particle optics (3 atoms, 384 k-points, 36 bands, k·p interpolation between the k-points): 22 s on 4 vCPUs (Intel Xeon).", "r²SCAN+rVV10 single point with independent-particle optics (3 atoms, 384 k-points, 1 k-point for the optics, 11 empty bands): 13 s on 4 vCPUs (Intel Xeon).", "Together these used 6.9 vCPU-minutes."]}}